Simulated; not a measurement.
{"formula": "C24H18Cl2N4O2", "space_group": "P-1", "property": "electric field gradients and quadrupole couplings", "method": {"name": "r²SCAN+rVV10", "program": "dft", "known_error": "In our tests on 74 crystals, 83 quadrupole couplings of various elements lay typically 10% from the measured ones, and within 25% four times in five, though small ones can be far off."}, "notes": ["The gradients are for atoms at rest. Vzz is the tensor's principal value of largest size. A coupling is the size of eQVzz/h, for the isotope's tabulated quadrupole moment Q (Stone, IAEA, INDC(NDS)-0833, 2021). A site's number counts its element's sites in the structure's order.", "Our tests had no ²H, and no ¹⁴N in a molecule. Where water or a CH₃, NH₃ or NH₄ group turns, a measured coupling is an average, and can be far smaller."], "caution": "Some of these results are doubtful; see the notes after them.", "values": {"sites": {"C1": {"Vzz_1e21_V_per_m2": -2.75, "asymmetry": 0.96}, "C2": {"Vzz_1e21_V_per_m2": -3.39, "asymmetry": 0.78}, "C3": {"Vzz_1e21_V_per_m2": 2.2, "asymmetry": 0.2}, "C4": {"Vzz_1e21_V_per_m2": 2.24, "asymmetry": 0.1}, "C5": {"Vzz_1e21_V_per_m2": 3.07, "asymmetry": 0.37}, "C6": {"Vzz_1e21_V_per_m2": 3.7, "asymmetry": 0.06}, "C7": {"Vzz_1e21_V_per_m2": 2.46, "asymmetry": 0.34}, "C8": {"Vzz_1e21_V_per_m2": 2.51, "asymmetry": 0.99}, "C9": {"Vzz_1e21_V_per_m2": 3.38, "asymmetry": 0.27}, "C10": {"Vzz_1e21_V_per_m2": 3.17, "asymmetry": 0.27}, "C11": {"Vzz_1e21_V_per_m2": 3.38, "asymmetry": 0.06}, "C12": {"Vzz_1e21_V_per_m2": 3.79, "asymmetry": 0.1}, "H1": {"Vzz_1e21_V_per_m2": 2.78, "asymmetry": 0.09, "isotope": "2H", "quadrupole_coupling_size_MHz": 0.192, "highest_NQR_line_MHz": 0.148}, "H2": {"Vzz_1e21_V_per_m2": 1.66, "asymmetry": 0.19, "isotope": "2H", "quadrupole_coupling_size_MHz": 0.115, "highest_NQR_line_MHz": 0.091}, "H3": {"Vzz_1e21_V_per_m2": 2.59, "asymmetry": 0.08, "isotope": "2H", "quadrupole_coupling_size_MHz": 0.179, "highest_NQR_line_MHz": 0.138}, "H4": {"Vzz_1e21_V_per_m2": 3.3, "asymmetry": 0.13, "isotope": "2H", "quadrupole_coupling_size_MHz": 0.228, "highest_NQR_line_MHz": 0.178}, "H5": {"Vzz_1e21_V_per_m2": 2.64, "asymmetry": 0.08, "isotope": "2H", "quadrupole_coupling_size_MHz": 0.182, "highest_NQR_line_MHz": 0.14}, "H6": {"Vzz_1e21_V_per_m2": 2.86, "asymmetry": 0.05, "isotope": "2H", "quadrupole_coupling_size_MHz": 0.198, "highest_NQR_line_MHz": 0.151}, "H7": {"Vzz_1e21_V_per_m2": 3.45, "asymmetry": 0.11, "isotope": "2H", "quadrupole_coupling_size_MHz": 0.238, "highest_NQR_line_MHz": 0.185}, "H8": {"Vzz_1e21_V_per_m2": 2.8, "asymmetry": 0.04, "isotope": "2H", "quadrupole_coupling_size_MHz": 0.194, "highest_NQR_line_MHz": 0.147}, "H9": {"Vzz_1e21_V_per_m2": 2.85, "asymmetry": 0.04, "isotope": "2H", "quadrupole_coupling_size_MHz": 0.197, "highest_NQR_line_MHz": 0.149}, "O": {"Vzz_1e21_V_per_m2": -12.8, "asymmetry": 0.82, "isotope": "17O", "quadrupole_coupling_size_MHz": 7.9, "highest_NQR_line_MHz": 2.15}, "N1": {"Vzz_1e21_V_per_m2": 2.85, "asymmetry": 0.55, "isotope": "14N", "quadrupole_coupling_size_MHz": 1.41, "highest_NQR_line_MHz": 1.25}, "N2": {"Vzz_1e21_V_per_m2": -10.1, "asymmetry": 0.33, "isotope": "14N", "quadrupole_coupling_size_MHz": 5.01, "highest_NQR_line_MHz": 4.17}, "Cl": {"Vzz_1e21_V_per_m2": -2.02, "asymmetry": 0.39, "Vzz_axis": "at 88° to the line to its nearest atom, an H", "isotope": "35Cl", "quadrupole_coupling_size_MHz": 3.99, "highest_NQR_line_MHz": 2.04}}}, "structure": {"cell": {"a": 7.479, "b": 7.865, "c": 8.974, "alpha": 80.62, "beta": 78.4, "gamma": 75.11}, "sites": [["C", "2i", 0.0224, 0.0524, 0.1375], ["C", "2i", 0.031, 0.7335, 0.6945], ["C", "2i", 0.0786, 0.8231, 0.9638], ["C", "2i", 0.1042, 0.8711, 0.1038], ["C", "2i", 0.1313, 0.6054, 0.7886], ["C", "2i", 0.1558, 0.6478, 0.9286], ["C", "2i", 0.253, 0.5249, 0.0389], ["C", "2i", 0.2661, 0.5889, 0.1755], ["C", "2i", 0.3343, 0.3464, 0.0187], ["C", "2i", 0.3564, 0.4718, 0.2882], ["C", "2i", 0.422, 0.2344, 0.1313], ["C", "2i", 0.4322, 0.2967, 0.2665], ["H", "2i", 0.0051, 0.7103, 0.5859], ["H", "2i", 0.131, 0.0131, 0.3419], ["H", "2i", 0.1887, 0.4739, 0.7532], ["H", "2i", 0.279, 0.0131, 0.5301], ["H", "2i", 0.3282, 0.2956, 0.9148], ["H", "2i", 0.364, 0.5235, 0.3911], ["H", "2i", 0.3939, 0.8889, 0.4079], ["H", "2i", 0.4843, 0.0959, 0.1172], ["H", "2i", 0.5012, 0.2065, 0.3534], ["O", "2i", 0.2663, 0.9307, 0.4631], ["N", "2i", 0.0444, 0.1015, 0.2669], ["N", "2i", 0.1941, 0.7605, 0.2038], ["Cl", "2i", 0.3109, 0.1722, 0.6819]], "relaxed_in": "r²SCAN+rVV10", "starting_structure": "a measured one from the Crystallography Open Database"}, "ground_state": {"method": "r²SCAN+rVV10", "program": "dft", "energy_above_hull_meV_per_atom": 190, "magnetic_order": "none"}, "notes_on_the_results": {"notes": ["By Löwdin's projections, Cl's p orbital along the axis of Vzz holds 1.95 electrons, and the two across it 1.88 each on average. These counts move charge from anions to cations, so they compare only between sites with like neighbours, and to about 0.03 electron. In our tests an imbalance of under 0.2 electron followed the gradient poorly.", "Where the asymmetry is near 1, Vzz's sign and axis say little.", "The remaining notes are on the crystal's structure and ground state.", "In our tests on crystals of molecules, so narrow a gap in r²SCAN+rVV10 was typically 25 to 40% narrower than HSE06's, which may itself be too narrow."]}, "run_times": {"this_property": ["r²SCAN+rVV10 single point with electric field gradients (50 atoms, 80 k-points): 25 s on 16 vCPUs (Intel Xeon).", "r²SCAN+rVV10 single point (50 atoms, 80 k-points): 41 s on 16 vCPUs (Intel Xeon).", "Together these used 18 vCPU-minutes."]}}